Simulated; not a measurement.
{"material": "amorphous Si₅₅N₂₂H₁₇O₆ at 2.617 g/cm³", "nominal_atomic_percent": {"H": 17.0, "N": 22.0, "O": 6.0, "Si": 55.0}, "how_its_cells_were_made": "Learned potentials (NEPs) cooled 6 melts of about 114 atoms (starting temperature 3200 to 3800 K) at 7 to 120 K/ps, at the stated density. Of several coolings of each, the amorphous one of lowest energy was annealed by the learned potential PET-MAD. The amorphous ones were 5 from NEP89 and 1 from the NEP fitted to PBEsol. VASP, in r²SCAN+rVV10 without spin, then relaxed each glass's atoms at 0 K. Springs hindered gas molecules from forming while it was hot, and O from bonding to C or H. The density is an input. So fast a quench leaves far more dangling bonds than a real film has, and the composition may really crystallise or unmix.", "cell": "Number 4 of 6. One cell's values scatter about the glass's.", "atoms_in_the_cell": {"H": 19, "N": 25, "O": 7, "Si": 63}, "structure": {"method": "A learned potential's quench, last relaxed in r²SCAN+rVV10 by our DFT code.", "cubic_cell_side_angstrom": 11.261, "positions_angstrom": {"H": [[10.29, 7.58, 1.19], [5.93, 3.5, 6.52], [6.3, 0.81, 2.2], [4.4, 2.31, 6.71], [9.07, 5.31, 7.41], [11.0, 0.58, 6.69], [9.87, 1.81, 5.49], [10.84, 10.45, 8.22], [9.22, 10.46, 7.15], [11.07, 6.25, 5.73], [6.65, 9.64, 9.31], [8.84, 1.52, 2.9], [7.48, 2.66, 3.15], [10.71, 9.1, 11.13], [10.45, 4.39, 5.66], [2.03, 1.84, 8.46], [2.46, 10.94, 7.57], [8.52, 4.32, 9.42], [8.17, 2.35, 0.99]], "N": [[6.2, 9.05, 7.09], [2.69, 6.05, 5.98], [4.52, 11.02, 6.03], [6.52, 0.57, 7.79], [1.44, 6.28, 8.03], [5.65, 1.67, 4.39], [0.71, 8.57, 6.71], [8.58, 0.65, 3.38], [0.43, 0.84, 3.56], [5.51, 4.09, 2.6], [10.62, 7.91, 8.95], [0.83, 3.6, 3.75], [3.17, 4.42, 1.0], [9.97, 10.63, 1.83], [0.54, 1.13, 6.41], [3.36, 8.54, 6.92], [1.68, 3.62, 6.51], [0.8, 7.95, 4.1], [8.59, 8.31, 5.87], [7.4, 10.8, 5.38], [2.73, 1.69, 4.89], [3.39, 4.16, 4.04], [10.35, 10.14, 4.81], [1.93, 10.32, 5.13], [3.88, 1.89, 2.11]], "O": [[1.34, 2.41, 1.37], [10.64, 5.29, 9.52], [0.43, 4.83, 1.39], [11.04, 2.88, 8.41], [1.27, 3.75, 10.38], [10.06, 3.12, 10.91], [10.18, 2.43, 2.19]], "Si": [[6.43, 4.63, 1.24], [0.43, 2.31, 2.73], [4.21, 2.15, 10.02], [5.17, 10.36, 0.46], [5.66, 6.55, 0.17], [6.15, 10.65, 6.58], [3.67, 5.53, 10.85], [7.77, 6.96, 10.56], [0.33, 9.18, 8.29], [8.9, 9.97, 5.79], [10.83, 6.72, 4.33], [5.92, 6.32, 7.14], [4.39, 9.67, 9.58], [3.47, 0.94, 0.66], [9.31, 3.26, 1.1], [2.03, 7.42, 6.84], [4.81, 8.25, 1.52], [6.22, 2.75, 11.1], [7.71, 5.4, 4.44], [5.48, 0.41, 9.2], [2.14, 9.34, 9.79], [3.07, 10.17, 6.47], [7.75, 9.39, 10.3], [7.7, 8.68, 2.67], [2.34, 4.98, 7.31], [11.01, 3.75, 9.78], [1.58, 3.88, 0.7], [8.65, 2.3, 6.18], [3.91, 3.63, 2.4], [6.42, 3.43, 3.92], [5.89, 4.18, 7.85], [7.43, 1.1, 4.68], [0.59, 9.24, 5.15], [1.39, 0.65, 4.99], [10.27, 11.14, 3.42], [2.47, 8.5, 1.44], [3.56, 5.87, 4.49], [4.3, 1.4, 5.58], [5.69, 6.49, 4.83], [2.14, 3.34, 4.86], [8.5, 5.12, 2.16], [5.64, 8.49, 3.68], [8.73, 7.52, 4.34], [8.08, 1.29, 8.19], [0.66, 5.21, 3.0], [2.09, 7.14, 3.22], [1.75, 10.58, 0.48], [2.0, 7.2, 10.84], [8.85, 7.2, 1.29], [7.04, 0.53, 0.04], [0.37, 6.58, 9.35], [4.99, 0.81, 2.9], [7.52, 7.91, 7.13], [8.99, 0.11, 10.08], [7.47, 3.29, 9.25], [1.04, 2.34, 7.48], [4.84, 8.23, 7.82], [8.21, 10.79, 1.89], [10.73, 10.53, 0.29], [3.98, 9.98, 3.17], [8.91, 7.93, 8.9], [9.06, 4.55, 6.14], [3.84, 4.18, 8.93]]}}, "density": {"method": "It's an input.", "g_per_cm3": 2.62}, "pressure": {"method": "The static pressure at that density, in r²SCAN+rVV10 by our DFT code.", "known_error": "It was within 1.5 GPa of VASP's in 19 films. It depends on the quench, and isn't a prediction of a deposited film's stress.", "gpa": 6.2}, "thermal_conductivity": {"method": "Calculated by the harmonic theory of Allen and Feldman, in r²SCAN+rVV10 without spin, by our plane-wave PAW DFT code. That relaxed the cell's atoms again at its volume, to 0.003 eV/Å, and found its force constants by perturbation theory, at 500 eV and the k-point (¼, ¼, ¼). They were interpolated to 4×4×4 wavevectors. The long-ranged forces of the Born charges are left out in this cell, and the levels there are smeared by 0.05 eV. A mode's diffusivity sums its couplings to the others by the heat flux, and we gave that sum's delta function a Gaussian's standard deviation of 1.4 meV, which is four spacings of the lower half of the modes. The modes have Bose–Einstein statistics, and the structure is frozen at every temperature. Anharmonicity, the long free paths of sound waves, any electrons' heat and a film's interfaces are left out.", "known_error": "It failed its check, and can read far too low. For 17 films of silicon nitride, silicon and carbon at room temperature, it gave a median 0.7 of the measured value, and 0.4 to 1.0 for eight in ten. It told them apart no better than one constant does. Hydrogenated silicon came out at a third of the measured value, and a bulk diamond-like carbon at under a tenth. Three carbon films read 0.8 to 1.5 at room temperature, and 0.4 to 0.9 at 100 K.", "at_300_k_w_per_m_k": 0.79, "along_x_y_and_z_at_300_k_w_per_m_k": [0.755, 0.822, 0.794], "by_temperature_w_per_m_k": {"100 K": 0.397, "150 K": 0.561, "200 K": 0.669, "250 K": 0.741, "300 K": 0.79, "400 K": 0.85, "500 K": 0.884, "600 K": 0.904}, "notes_on_the_results": {"cautions": ["Its response to a field was very uneven, or off by over 10% by the program's estimate, so it was run again without the field."]}}, "run_times": ["r²SCAN+rVV10 relaxation, perturbation theory with a field and Allen–Feldman sums in our DFT code (114 atoms): 876 s on 16 vCPUs (AMD EPYC).", "r²SCAN+rVV10 relaxation, perturbation theory and Allen–Feldman sums in our DFT code (114 atoms): 667 s on 16 vCPUs (AMD EPYC)."]}